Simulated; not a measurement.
{"formula": "SrTiO3", "space_group": "Pm-3m", "property": "point defect", "of": {"defect": "Ni on Ti's site"}, "method": {"name": "HSE06 supercell at one k-point, with the atoms relaxed from where r²SCAN left them after a search in PBEsol, and corrected for its size, with r²SCAN's changes of energy in a larger supercell of 130 atoms", "program": "VASP 6.6.1, with our DFT code for the band gap and the permittivities, and pydefect 0.10.1 for the correction", "known_error": "Twelve levels of V to Ni in five semiconductors, none an oxide or halide, lay 0.2 eV too near the valence band on average and up to 0.75; those tests had no larger supercell and no relaxation in the hybrid."}, "notes": ["Charges from 0 to −4 were calculated, in a supercell of 60 atoms whose images lie 9.6 Å apart. There, at one mean-value k-point, away from Γ, VASP relaxed 21 defect structures with PBEsol, and then, with r²SCAN, the best at each charge that the defect held. A relaxation stops, often at its first step in the second functional, once it is predicted to gain under 4 meV more in the first or 8 meV in the second, and that gain is counted. One that runs out of steps may have up to 50 meV left. The size correction (after Kumagai and Oba) uses a static permittivity taken as over 200. In our DFT code's perturbation theory with r²SCAN a polar vibration is imaginary, at 87i cm⁻¹, so the crystal has no static permittivity of its own, and that vibration is taken as real and very soft.", "Only the nearest neighbours are listed, so longer bonds may be left out.", "The remaining notes are on the crystal's structure and ground state.", "The gap in r²SCAN is typically 20 to 30% too narrow, by our tests."], "caution": "Some of these results are doubtful; see the notes after them.", "values": {"host_band_gap_eV": 3.34, "stable_charges": [0, -1, -2], "further_charges_may_be_stable": true, "transition_levels": [{"charges": "0/-1", "above_valence_band_eV": 0.88, "below_conduction_band_eV": 2.46}, {"charges": "-1/-2", "above_valence_band_eV": 0.89, "below_conduction_band_eV": 2.44}], "capture_of_a_carrier": {"charge_before": -1, "captures": "electron", "zero_phonon_line_eV": 2.44, "relaxation_energy_eV": 1.17, "mean_phonon_energy_meV": 86, "huang_rhys_factor": 13.6, "classical_barrier_to_nonradiative_capture_eV": 0.35, "emission_peak_if_radiative_eV": 1.27, "emission_width_at_300_K_eV": 0.77}}, "structure": {"cell": {"a": 3.907}, "sites": [["Sr", "1a", 0, 0, 0], ["Ti", "1b", 0.5, 0.5, 0.5], ["O", "3c", 0, 0.5, 0.5]], "relaxed_in": "r²SCAN", "starting_structure": "a measured one from the Crystallography Open Database"}, "ground_state": {"method": "r²SCAN", "program": "our DFT code", "energy_above_hull_meV_per_atom": 0, "magnetic_order": "none"}, "notes_on_the_results": {"notes": ["The perfect crystal gains by a distortion that a defect or a carrier set off in another calculation, so it is probably unstable at 0 K, and these numbers are for the undistorted form.", "VASP then relaxed the perfect cell and four of the defect's structures in HSE06, on the same lattice. The perfect cell's atoms hardly moved. The valence-band top is the perfect cell's highest level, moved by r²SCAN's step from its k-point to the true top, and the gap of 3.3 eV is HSE06's by our DFT code.", "With r²SCAN, VASP also relaxed the states that are stable or nearly so in a larger supercell, of 130 atoms whose images lie 12.4 Å apart, and corrected them likewise. That changed their energies by −0.05 eV at 0, −0.03 eV at −1 and +0.06 eV at −2. HSE06 wasn't run in that cell, and its energies at those charges are given the same changes.", "As the Fermi level rises through the gap, the defect's charge goes from 0 to −1, then −2. (0/−1) lies 0.88 eV above the valence-band top and 2.46 eV below the conduction-band bottom. (−1/−2) lies 0.89 eV above the valence-band top and 2.44 eV below the conduction-band bottom. No positive state was found to be stable in the gap.", "Counting from the valence-band top, the study from r²SCAN's energies, in the same gap, has (0/−1) at 1.48 eV; (−1/−2) at 1.49 eV.", "At a charge of −2, with two unpaired electrons and 84% of the atoms' spin on one Ni, it has 6 O at 2.03 Å, where Ti had 6 O at 1.95 Å. At a charge of −1, with one unpaired electron and 75% of the atoms' spin on one Ni, it has 6 O at 1.92 to 2.05 Å, where Ti had 6 O at 1.95 Å. At a charge of 0, it has 6 O at 1.89 to 1.91 Å, where Ti had 6 O at 1.95 Å.", "In HSE06 some of the charge is in a band at a charge of −4, so that state is left out.", "The defect's own relaxation in HSE06 gained 0.06 eV at 0, 0.02 eV at −1 and 0.02 eV at −2.", "At a charge of −1 the defect can capture an electron from the conduction-band bottom, which frees 2.44 eV. The atoms then move, by 1.2 amu^½ Å in mass-weighted distance, and give 1.17 eV to phonons, so the emission peaks at 1.27 eV. Of that relaxation, 0.45 eV is the correction for the cell's size, mostly for the ions' polarisation beyond it. The motion and its forces are only those within the cell. By the forces that set off that motion, the phonons' mean energy is 86 meV, and so the Huang–Rhys factor is 14. That makes the band 0.75 eV wide at half its height in the cold, and 0.77 eV at 300 K. The two states' parabolas cross 0.35 eV up, which is the classical barrier to capture without light. Any error in HSE06's gap passes into these energies. Stiff modes rule the phonons' mean energy, so the Huang–Rhys factor is a lower bound. This isn't the light of a transition within Ni's own d or f shells, which wasn't calculated. In our one test, HSE06 put the emission of C in GaN 0.6 eV too low.", "Where Ni has a partly filled d or f shell, its levels are less sure, since its starting structures and spins are r²SCAN's, and a hybrid too can misplace such a shell. No run was made at a positive charge, since the search stops where PBEsol shows no level of the defect's own for more holes, so such a state isn't ruled out.", "The charge −1 is stable by only 0.01 eV, which is within this method's error, so it may not be stable at all. In such a compound of Ti, HSE06's gap may be too wide as well as too narrow, and the levels' depths err with it."]}, "run_times": {"this_property": ["Our DFT code, r²SCAN single point (5 atoms, 128 k-points): 6 s on 4 vCPUs (Intel Xeon Platinum 8259CL).", "Our DFT code, HSE06 single point (5 atoms, 128 k-points): 5 s on 16 vCPUs (AMD EPYC).", "Our DFT code, r²SCAN single point with band energies (5 atoms, 500 k-points, bands at 4 k-points): 4 s on 4 vCPUs (AMD EPYC).", "Our DFT code, r²SCAN DFPT Γ-point phonons, permittivity and Born charges with their ground state (5 atoms, 256 k-points, 256-point k-mesh for the density and further k-points of its own for the field's response): 16 s on 4 vCPUs (Intel Xeon 6975P-C).", "pydefect, finite-size charge corrections, 28 runs: 1 to 3 s each on 4 vCPUs, summing to 64 s.", "Its runs, timed or not, include those on the perfect crystal, and the semilocal search for the defect's structures."]}}